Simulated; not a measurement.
{"formula": "MgMnP2O7", "space_group": "C2", "property": "refractive index and optical absorption", "method": {"name": "r²SCAN+U by independent particles, moved to HSE06's gap, without excitons, local fields, phonons or spin–orbit coupling", "program": "dft", "known_error": "We have no test on magnets, and in our tests on 54 other crystals with direct gaps over 1.2 eV, it missed the refractive index measured below the gap by 3% on average."}, "notes": ["In a magnet one shift for all transitions is crude, and those within an ion's own shell, which colour many such crystals, are missing.", "The onsets share the error of HSE06's gap. We have no test on such salts of divalent manganese, and in our tests on ten ionic halides without moments, to which it gave 4 to 6 eV, HSE06 was 1.1 to 2.6 eV narrower than the measured band gap.", "The remaining notes are on the crystal's structure and ground state.", "In our tests on oxides of divalent Mn or Ni, the gap in r²SCAN with a U was mostly too narrow, by up to 1.8 eV.", "r²SCAN+U can choose the wrong magnetic order, or give one to a crystal that really has none."], "caution": "Some of these results are doubtful; see the notes after them.", "values": {"refractive_index_at_long_wavelengths": 1.66, "electronic_permittivity": 2.74, "refractive_index_at_589_nm": 1.67, "refractive_index_at_589_nm_by_polarisation": {"at 21° from c": 1.66, "at 34° from a": 1.67, "along b": 1.68}, "birefringence_at_long_wavelengths": 0.018, "birefringence_at_589_nm": 0.018, "abbe_number": 75, "onset_of_direct_absorption_at_1_per_μm_eV": 6.32, "onset_above_band_gap_eV": 0.61, "onset_of_direct_absorption_at_10_per_μm_eV": 7.95, "direct_absorption_at_589_nm_per_μm": 0, "efficiency_of_an_ideal_solar_cell_0.5_μm_thick_by_direct_absorption_percent": 0.0}, "structure": {"cell": {"a": 6.549, "b": 8.401, "c": 4.522, "beta": 102.93}, "sites": [["Mg", "2a", 0, 0, 0], ["Mn", "2a", 0, 0.3806, 0], ["P", "4c", 0.2156, 0.6793, 0.4088], ["O", "2b", 0, 0.6387, 0.5], ["O", "4c", 0.1258, 0.1858, 0.2889], ["O", "4c", 0.201, 0.8343, 0.2351], ["O", "4c", 0.2448, 0.5359, 0.2141]], "relaxed_in": "r²SCAN+U (U = 1.7 eV on Mn)", "starting_structure": "a calculated one from the Materials Project"}, "ground_state": {"method": "r²SCAN+U", "program": "dft", "energy_above_hull_meV_per_atom": 0, "magnetic_order": "antiferromagnetic"}, "notes_on_the_results": {"notes": ["Every transition is moved up by 1.07 eV, which makes the least direct gap 5.71 eV, as in HSE06. That is also its band gap.", "The transition across r²SCAN+U's least direct gap is weak: its Kane energy 2|p|²/m is 0.02 eV, as a mean over polarisations. The first transition at that point whose mean Kane energy is 1 eV or more lies 2.72 eV higher.", "Direct absorption that is under 1 per μm, but can still matter in a thick piece, begins at the least direct gap of 5.71 eV.", "Some polarisation reaches 1 per μm at 6.30 eV, but from 6.60 to 6.81 eV none does, and only at 7.10 eV do they all. The first polarisation lies at 47° from c and the last at 20° from c, 67° apart. In between, the strongest absorption falls back to 0.37 per μm, at 6.64 eV.", "Up to 13 eV, the mean ε₂, smoothed, has a peak of 3.4 at 11.9 eV.", "A weaker band lies below the main absorption, and the onset at 1 per μm may be either's."]}, "run_times": {"this_property": ["HSE06 single point with band energies (22 atoms, 30 k-points, bands at 4 k-points, spin-polarised): 56 s on 16 vCPUs (AMD EPYC).", "r²SCAN+U single point with independent-particle optics, 2 runs (22 atoms, 180 k-points, spin-polarised): 32 s (1 k-point for the optics, 48 empty bands) and 15 min (67 empty bands) on 16 vCPUs (AMD EPYC).", "Together these used 4.3 vCPU-hours."]}}